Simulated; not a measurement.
{"material": "amorphous Sc₀.₈Ti₀.₂O₁.₆ on Si", "family": "amorphous insulators on silicon, germanium and other cubic channels", "design": {"channel": "Si", "host": "Sc", "guest": "Ti", "share": 0.2, "nitrogen": 0}, "what": "one periodic stack of amorphous Sc₀.₈Ti₀.₂O₁.₆ and Si(001), with two interfaces", "formula": "Sc36Ti9O88Si88", "method": "A stack is periodic, with two abrupt interfaces on Si(001), and has no native oxide, interlayer, hydrogen or fixed charge. The insulator has just enough extra anions to take the electrons of the faces' cut bonds. The insulator was melted and quenched between the faces by the learned potential PET-MAD, with every mass set to 25 u, under restraints that keep the channel whole, its back bonds free of anions, the anions apart and the film unpolarised. Then r²SCAN relaxed it for up to about eight steps at one k-point, with the channel's inner planes held, and lined up the two sides by the potentials at their atoms. The insulator's edges are medians over 6 cells of the glass alone, which PET-MAD quenched and r²SCAN relaxed. They are from PBE0 with 1/ε∞ of exact exchange, in one snapshot of PET-MAD's zero-point and 300 K vibrations. The channel's edges are HSE06's at r²SCAN's lattice, with the valence edge raised as spin–orbit coupling raises r²SCAN's. The code is our DFT code, but for the channel's lattice and spin–orbit shift and the glass's ε∞, which are VASP's.", "check_against_measurements": {"summary": "This method failed its check, against internal photoemission from one group on 12 channels and photoemission from seven groups on silicon. Between channels, a change in the insulator's conduction edge over the channel's valence edge was 0.68 eV off (root mean square), where 0.5 was allowed and predicting no change gives 0.70. A change of insulator was 0.69 eV off for electrons, against 0.64, and 0.87 for holes, against 0.92. Without silica, both were about twice as far off as predicting no change. Against internal photoemission, the conduction edges of insulators other than silica lay 0.5 eV too low on silicon, on average, and 0.5 eV too high on germanium. Barriers for holes were 0.7 eV too high on average, and Al₂O₃'s and HfO₂'s on silicon 0.9 to 2.3 eV too high. Nine of the alloy channels weren't compared, SiGe among them. The channel's gap, which the barrier for electrons subtracts, is unchecked, as are the density, the permittivity and the bonds.", "properties": {}}, "caveats": ["The potential feels no long-range field, and it sets where the ions near the interface end up, and so the interface's dipole. Melting eight pairs again in r²SCAN moved their mean barriers by up to 0.7 eV, and the standard errors leave that out.", "A stack has a gap if r²SCAN gives it over 0.3 eV at its one k-point. The others are averaged in, and the mean is unsound if they are the majority.", "By our own rule, a cell is partly crystallised if its cations' strongest Bragg peak is over half a perfect crystal's. Glassy ones have 0.15 to 0.4 of it, and some lie between.", "The hybrid's gaps of these glasses can miss those of real films by about 2 eV either way. Silica's is 9.9 eV against a measured 8.9 (Afanas'ev and Stesmans, 2000)."], "against_photoemission": "This very pair wasn't compared. In the check's Sc₂O₃ on Si, the insulator's conduction edge over the channel's valence edge is 0.33 eV below one group's measured value, and the barrier for holes is 0.51 eV above what follows from that group's gap of the insulator. This design may miss by another amount.", "this_stack": {"electron_barrier_ev": 0.904, "hole_barrier_ev": 3.516, "r2scan_gap_at_one_k_point_ev": 0.905}, "mean_of_all_stacks": {"electron_barrier_ev": 0.99, "hole_barrier_ev": 3.43, "percent_with_a_gap": 100.0}, "partly_crystallised": false, "strongest_bragg_peak_of_the_cations": 0.267, "mean_atom_of_the_channel_faces": {"bonds_to_insulator_anions": 2.0, "bonds_to_insulator_cations": 0.0, "bonds_along_the_face": 0.0, "share_with_under_four_bonds": 0.0}, "largest_force_left_ev_angstrom": 0.107, "quench_ps": 13.8, "structure_from_learned_potential": {"lattice_angstrom": [[10.88, 0.0, 0.0], [0.0, 10.88, 0.0], [0.0, 0.0, 31.357]], "sites_fractional": [["Si", 0.9904, 0.9818, 0.4356], ["Si", 0.2688, 0.2775, 0.4364], ["Si", 0.9953, 0.4893, 0.4309], ["Si", 0.2652, 0.7629, 0.4347], ["Si", 0.4833, 0.9826, 0.4378], ["Si", 0.7764, 0.2836, 0.4368], ["Si", 0.4876, 0.4762, 0.4396], ["Si", 0.7771, 0.7808, 0.4316], ["Si", 0.1332, 0.3777, 0.3889], ["Si", 0.3766, 0.1291, 0.3945], ["Si", 0.1275, 0.8749, 0.3907], ["Si", 0.382, 0.6219, 0.3943], ["Si", 0.6279, 0.3783, 0.3924], ["Si", 0.8789, 0.1292, 0.3946], ["Si", 0.6274, 0.8827, 0.3913], ["Si", 0.8785, 0.63, 0.3903], ["Si", 0.002, 0.2508, 0.3481], ["Si", 0.2534, 0.0036, 0.3485], ["Si", 0.0039, 0.7512, 0.3466], ["Si", 0.2554, 0.5055, 0.3472], ["Si", 0.5033, 0.2496, 0.3489], ["Si", 0.7525, 0.0078, 0.3483], ["Si", 0.5022, 0.751, 0.3489], ["Si", 0.7508, 0.5032, 0.3477], ["Si", 0.125, 0.125, 0.3036], ["Si", 0.375, 0.375, 0.3036], ["Si", 0.125, 0.625, 0.3036], ["Si", 0.375, 0.875, 0.3036], ["Si", 0.625, 0.125, 0.3036], ["Si", 0.875, 0.375, 0.3036], ["Si", 0.625, 0.625, 0.3036], ["Si", 0.875, 0.875, 0.3036], ["Si", 0.0, 0.0, 0.2602], ["Si", 0.25, 0.25, 0.2602], ["Si", 0.0, 0.5, 0.2602], ["Si", 0.25, 0.75, 0.2602], ["Si", 0.5, 0.0, 0.2602], ["Si", 0.75, 0.25, 0.2602], ["Si", 0.5, 0.5, 0.2602], ["Si", 0.75, 0.75, 0.2602], ["Si", 0.125, 0.375, 0.2168], ["Si", 0.375, 0.125, 0.2168], ["Si", 0.125, 0.875, 0.2168], ["Si", 0.375, 0.625, 0.2168], ["Si", 0.625, 0.375, 0.2168], ["Si", 0.875, 0.125, 0.2168], ["Si", 0.625, 0.875, 0.2168], ["Si", 0.875, 0.625, 0.2168], ["Si", 0.0, 0.25, 0.1735], ["Si", 0.25, 0.0, 0.1735], ["Si", 0.0, 0.75, 0.1735], ["Si", 0.25, 0.5, 0.1735], ["Si", 0.5, 0.25, 0.1735], ["Si", 0.75, 0.0, 0.1735], ["Si", 0.5, 0.75, 0.1735], ["Si", 0.75, 0.5, 0.1735], ["Si", 0.125, 0.125, 0.1301], ["Si", 0.375, 0.375, 0.1301], ["Si", 0.125, 0.625, 0.1301], ["Si", 0.375, 0.875, 0.1301], ["Si", 0.625, 0.125, 0.1301], ["Si", 0.875, 0.375, 0.1301], ["Si", 0.625, 0.625, 0.1301], ["Si", 0.875, 0.875, 0.1301], ["Si", 0.0005, 0.9991, 0.0861], ["Si", 0.253, 0.2489, 0.0865], ["Si", 0.0025, 0.4988, 0.0839], ["Si", 0.2485, 0.7497, 0.0858], ["Si", 0.5029, 0.9989, 0.085], ["Si", 0.754, 0.2454, 0.0859], ["Si", 0.4998, 0.4973, 0.0895], ["Si", 0.7525, 0.7493, 0.0849], ["Si", 0.1352, 0.3739, 0.041], ["Si", 0.3766, 0.124, 0.0419], ["Si", 0.1233, 0.8734, 0.0415], ["Si", 0.3761, 0.6177, 0.0461], ["Si", 0.619, 0.3688, 0.047], ["Si", 0.8788, 0.1223, 0.0405], ["Si", 0.6326, 0.8803, 0.0401], ["Si", 0.8749, 0.6209, 0.039], ["Si", 0.0276, 0.2295, 0.9993], ["Si", 0.23, 0.0213, 0.9996], ["Si", 0.9821, 0.7682, 0.9959], ["Si", 0.2877, 0.4744, 0.9977], ["Si", 0.4889, 0.2624, 0.9984], ["Si", 0.7787, 0.9818, 0.9921], ["Si", 0.5183, 0.7262, 0.0058], ["Si", 0.7118, 0.5132, 0.0031], ["O", 0.9236, 0.766, 0.8502], ["Sc", 0.6477, 0.3368, 0.5397], ["O", 0.7835, 0.7623, 0.6933], ["O", 0.4896, 0.1931, 0.8665], ["O", 0.9192, 0.1859, 0.6365], ["O", 0.1277, 0.1237, 0.9857], ["O", 0.2477, 0.3309, 0.7192], ["Sc", 0.8295, 0.3551, 0.6735], ["Sc", 0.6074, 0.3396, 0.7553], ["O", 0.047, 0.7189, 0.9531], ["Sc", 0.6365, 0.077, 0.8963], ["Sc", 0.8005, 0.6401, 0.7533], ["Ti", 0.4486, 0.1279, 0.8133], ["O", 0.5476, 0.5085, 0.4853], ["O", 0.0415, 0.5272, 0.4784], ["Sc", 0.4435, 0.7239, 0.6911], ["Sc", 0.987, 0.1042, 0.6914], ["Ti", 0.3903, 0.8748, 0.9245], ["O", 0.5081, 0.7225, 0.8153], ["O", 0.42, 0.9588, 0.8115], ["Sc", 0.2286, 0.9479, 0.6976], ["O", 0.9625, 0.4367, 0.641], ["Sc", 0.1193, 0.125, 0.7934], ["O", 0.1987, 0.4222, 0.6332], ["O", 0.3458, 0.6551, 0.6383], ["O", 0.4648, 0.269, 0.542], ["Sc", 0.0515, 0.3165, 0.599], ["O", 0.8432, 0.939, 0.5905], ["O", 0.3129, 0.5973, 0.7978], ["O", 0.5161, 0.9442, 0.9003], ["Ti", 0.5607, 0.4334, 0.6567], ["O", 0.8817, 0.5398, 0.8051], ["O", 0.4222, 0.3075, 0.6478], ["Ti", 0.3149, 0.2213, 0.6826], ["O", 0.7126, 0.2861, 0.8835], ["O", 0.975, 0.2837, 0.7136], ["Sc", 0.8396, 0.357, 0.9245], ["O", 0.5141, 0.4728, 0.5975], ["Sc", 0.1421, 0.5968, 0.5285], ["O", 0.4426, 0.4014, 0.7794], ["O", 0.8614, 0.4972, 0.7202], ["O", 0.154, 0.8136, 0.8005], ["Sc", 0.4977, 0.9837, 0.6559], ["Sc", 0.9504, 0.3914, 0.7678], ["O", 0.8251, 0.0454, 0.732], ["Ti", 0.7234, 0.9095, 0.7151], ["Sc", 0.739, 0.8127, 0.6235], ["O", 0.1118, 0.4966, 0.753], ["O", 0.0122, 0.4731, 0.5604], ["O", 0.9807, 0.2197, 0.5438], ["Sc", 0.1662, 0.6766, 0.7553], ["O", 0.1028, 0.0011, 0.5754], ["O", 0.2985, 0.779, 0.886], ["Ti", 0.2034, 0.5979, 0.6199], ["O", 0.6467, 0.5267, 0.7821], ["O", 0.5484, 0.4756, 0.8577], ["O", 0.7186, 0.4813, 0.6422], ["O", 0.9814, 0.7295, 0.7473], ["Sc", 0.9708, 0.7315, 0.6812], ["Sc", 0.6438, 0.6381, 0.5179], ["O", 0.0525, 0.0216, 0.4793], ["O", 0.7378, 0.2736, 0.4866], ["Sc", 0.3694, 0.8599, 0.5122], ["O", 0.7392, 0.0371, 0.9467], ["O", 0.2914, 0.783, 0.7236], ["O", 0.1038, 0.5741, 0.8676], ["O", 0.2739, 0.528, 0.5649], ["Sc", 0.8379, 0.132, 0.5803], ["O", 0.9009, 0.7079, 0.6214], ["O", 0.121, 0.6211, 0.6753], ["O", 0.2993, 0.1918, 0.8007], ["Sc", 0.5949, 0.8763, 0.8], ["Ti", 0.4867, 0.5482, 0.8082], ["O", 0.7194, 0.4335, 0.9595], ["O", 0.6598, 0.1328, 0.5531], ["O", 0.321, 0.0161, 0.5389], ["Sc", 0.1782, 0.6571, 0.917], ["O", 0.5121, 0.5522, 0.6929], ["Sc", 0.7859, 0.1118, 0.793], ["O", 0.2488, 0.5344, 0.9532], ["Sc", 0.8335, 0.5355, 0.5953], ["Sc", 0.5412, 0.3339, 0.903], ["O", 0.2049, 0.2341, 0.4792], ["Sc", 0.7332, 0.4374, 0.8365], ["Sc", 0.3497, 0.365, 0.5873], ["O", 0.8829, 0.8798, 0.4443], ["O", 0.9557, 0.0441, 0.8107], ["Ti", 0.9491, 0.6071, 0.8553], ["O", 0.6804, 0.0183, 0.8349], ["O", 0.3754, 0.8703, 0.4453], ["O", 0.126, 0.7098, 0.581], ["O", 0.5624, 0.8725, 0.7307], ["O", 0.8786, 0.8716, 0.9835], ["O", 0.7662, 0.8282, 0.7762], ["O", 0.394, 0.3735, 0.982], ["Sc", 0.1352, 0.1232, 0.5234], ["O", 0.4617, 0.0734, 0.6022], ["O", 0.3898, 0.0824, 0.7013], ["Sc", 0.494, 0.664, 0.5962], ["O", 0.2332, 0.732, 0.4855], ["O", 0.6828, 0.6762, 0.5824], ["O", 0.3758, 0.3786, 0.4477], ["O", 0.8447, 0.5012, 0.8846], ["O", 0.5456, 0.2164, 0.9529], ["O", 0.794, 0.3239, 0.5777], ["Sc", 0.3256, 0.7899, 0.8224], ["Sc", 0.9642, 0.8588, 0.7983], ["O", 0.718, 0.7333, 0.4749], ["O", 0.4452, 0.7678, 0.963], ["Ti", 0.4977, 0.107, 0.5455], ["O", 0.0829, 0.299, 0.7997], ["O", 0.6437, 0.319, 0.6945], ["O", 0.5089, 0.0049, 0.4888], ["O", 0.5745, 0.1678, 0.7765], ["O", 0.183, 0.1373, 0.659], ["O", 0.7812, 0.3058, 0.7907], ["O", 0.2883, 0.974, 0.9547], ["O", 0.7676, 0.5025, 0.5307], ["O", 0.9744, 0.2878, 0.956], ["O", 0.8947, 0.3804, 0.446], ["O", 0.4774, 0.7397, 0.5389], ["Sc", 0.2617, 0.05, 0.6021], ["O", 0.5435, 0.7945, 0.6414], ["Sc", 0.9087, 0.3838, 0.5169], ["O", 0.6874, 0.9737, 0.6624], ["Sc", 0.0118, 0.8651, 0.5992], ["Sc", 0.0977, 0.4364, 0.6893], ["O", 0.6188, 0.6248, 0.9898], ["O", 0.32, 0.9177, 0.6445], ["Sc", 0.2487, 0.3867, 0.7802], ["O", 0.1142, 0.0492, 0.7368], ["O", 0.0423, 0.8989, 0.6658], ["O", 0.2172, 0.2322, 0.5771]]}, "structure_after_r2scan": {"lattice_angstrom": [[10.88, 0.0, 0.0], [0.0, 10.88, 0.0], [0.0, 0.0, 31.357]], "sites_fractional": [["Si", 0.9838, 0.9743, 0.4348], ["Si", 0.263, 0.2728, 0.4365], ["Si", 0.982, 0.4811, 0.428], ["Si", 0.2621, 0.7611, 0.4311], ["Si", 0.4787, 0.9797, 0.4358], ["Si", 0.7654, 0.278, 0.4351], ["Si", 0.4816, 0.4706, 0.4391], ["Si", 0.7706, 0.778, 0.4291], ["Si", 0.128, 0.3734, 0.389], ["Si", 0.3719, 0.1275, 0.3943], ["Si", 0.1218, 0.8727, 0.3895], ["Si", 0.3799, 0.618, 0.3937], ["Si", 0.6216, 0.3759, 0.3913], ["Si", 0.8738, 0.1248, 0.3949], ["Si", 0.6241, 0.8829, 0.3897], ["Si", 0.871, 0.626, 0.3889], ["Si", 0.9981, 0.2469, 0.3479], ["Si", 0.2507, 0.0012, 0.348], ["Si", 0.9998, 0.7473, 0.3459], ["Si", 0.2522, 0.5015, 0.3471], ["Si", 0.499, 0.2468, 0.3481], ["Si", 0.7512, 0.0061, 0.3473], ["Si", 0.5001, 0.7489, 0.3482], ["Si", 0.7462, 0.4995, 0.3466], ["Si", 0.125, 0.125, 0.3036], ["Si", 0.375, 0.375, 0.3036], ["Si", 0.125, 0.625, 0.3036], ["Si", 0.375, 0.875, 0.3036], ["Si", 0.625, 0.125, 0.3036], ["Si", 0.875, 0.375, 0.3036], ["Si", 0.625, 0.625, 0.3036], ["Si", 0.875, 0.875, 0.3036], ["Si", 0.0, 0.0, 0.2602], ["Si", 0.25, 0.25, 0.2602], ["Si", 0.0, 0.5, 0.2602], ["Si", 0.25, 0.75, 0.2602], ["Si", 0.5, 0.0, 0.2602], ["Si", 0.75, 0.25, 0.2602], ["Si", 0.5, 0.5, 0.2602], ["Si", 0.75, 0.75, 0.2602], ["Si", 0.125, 0.375, 0.2168], ["Si", 0.375, 0.125, 0.2168], ["Si", 0.125, 0.875, 0.2168], ["Si", 0.375, 0.625, 0.2168], ["Si", 0.625, 0.375, 0.2168], ["Si", 0.875, 0.125, 0.2168], ["Si", 0.625, 0.875, 0.2168], ["Si", 0.875, 0.625, 0.2168], ["Si", 0.0, 0.25, 0.1735], ["Si", 0.25, 0.0, 0.1735], ["Si", 0.0, 0.75, 0.1735], ["Si", 0.25, 0.5, 0.1735], ["Si", 0.5, 0.25, 0.1735], ["Si", 0.75, 0.0, 0.1735], ["Si", 0.5, 0.75, 0.1735], ["Si", 0.75, 0.5, 0.1735], ["Si", 0.125, 0.125, 0.1301], ["Si", 0.375, 0.375, 0.1301], ["Si", 0.125, 0.625, 0.1301], ["Si", 0.375, 0.875, 0.1301], ["Si", 0.625, 0.125, 0.1301], ["Si", 0.875, 0.375, 0.1301], ["Si", 0.625, 0.625, 0.1301], ["Si", 0.875, 0.875, 0.1301], ["Si", 0.9995, 0.9998, 0.0864], ["Si", 0.2515, 0.2519, 0.0867], ["Si", 0.0015, 0.5006, 0.0839], ["Si", 0.2469, 0.7513, 0.0861], ["Si", 0.5012, 0.001, 0.0854], ["Si", 0.7525, 0.2469, 0.0865], ["Si", 0.4988, 0.4979, 0.0895], ["Si", 0.7519, 0.7492, 0.0849], ["Si", 0.1343, 0.3777, 0.0408], ["Si", 0.3749, 0.1275, 0.0421], ["Si", 0.1217, 0.8749, 0.0413], ["Si", 0.3741, 0.6198, 0.0466], ["Si", 0.6189, 0.3696, 0.0468], ["Si", 0.8767, 0.1247, 0.0417], ["Si", 0.6317, 0.8832, 0.0413], ["Si", 0.8734, 0.6212, 0.038], ["Si", 0.0217, 0.2347, 0.001], ["Si", 0.2234, 0.0293, 0.0013], ["Si", 0.9787, 0.7719, 0.9962], ["Si", 0.2875, 0.4784, 0.9978], ["Si", 0.4872, 0.2666, 0.9988], ["Si", 0.7771, 0.9849, 0.9945], ["Si", 0.5166, 0.7307, 0.008], ["Si", 0.7055, 0.5163, 0.0025], ["O", 0.9214, 0.7899, 0.8525], ["Sc", 0.619, 0.3598, 0.534], ["O", 0.78, 0.7826, 0.6987], ["O", 0.4836, 0.2209, 0.8701], ["O", 0.9131, 0.1965, 0.6349], ["O", 0.1207, 0.1293, 0.9856], ["O", 0.2424, 0.3377, 0.7154], ["Sc", 0.8177, 0.3982, 0.6768], ["Sc", 0.5973, 0.3723, 0.757], ["O", 0.0411, 0.7231, 0.9522], ["Sc", 0.6286, 0.0973, 0.9023], ["Sc", 0.7966, 0.6745, 0.7571], ["Ti", 0.4464, 0.1567, 0.8174], ["O", 0.5432, 0.4996, 0.4858], ["O", 0.0295, 0.5291, 0.4739], ["Sc", 0.3619, 0.7367, 0.6708], ["Sc", 0.9718, 0.1363, 0.6924], ["Ti", 0.3911, 0.8873, 0.9279], ["O", 0.5138, 0.7507, 0.8201], ["O", 0.4229, 0.9882, 0.8161], ["Sc", 0.1975, 0.959, 0.6981], ["O", 0.9545, 0.4495, 0.6394], ["Sc", 0.1146, 0.1423, 0.7946], ["O", 0.189, 0.4163, 0.6291], ["O", 0.3156, 0.6763, 0.6134], ["O", 0.4609, 0.2564, 0.5408], ["Sc", 0.0388, 0.3124, 0.5978], ["O", 0.8396, 0.9397, 0.596], ["O", 0.3138, 0.6404, 0.8039], ["O", 0.5137, 0.9592, 0.9015], ["Ti", 0.5458, 0.4374, 0.6478], ["O", 0.8814, 0.5652, 0.8069], ["O", 0.4152, 0.3127, 0.6416], ["Ti", 0.3062, 0.2281, 0.6775], ["O", 0.7121, 0.3095, 0.8829], ["O", 0.9657, 0.3138, 0.7128], ["Sc", 0.8378, 0.3745, 0.9249], ["O", 0.5092, 0.4699, 0.5863], ["Sc", 0.1301, 0.5988, 0.5185], ["O", 0.4327, 0.4423, 0.7772], ["O", 0.8674, 0.5389, 0.7185], ["O", 0.1559, 0.8535, 0.8049], ["Sc", 0.4912, 0.9901, 0.6586], ["Sc", 0.9525, 0.4226, 0.7676], ["O", 0.8213, 0.0791, 0.7335], ["Ti", 0.7245, 0.9399, 0.7187], ["Sc", 0.7301, 0.82, 0.6282], ["O", 0.1192, 0.5177, 0.7508], ["O", 0.9902, 0.4591, 0.5589], ["O", 0.9672, 0.2084, 0.5445], ["Sc", 0.1647, 0.7, 0.7653], ["O", 0.0996, 0.9886, 0.5746], ["O", 0.2966, 0.7961, 0.8897], ["Ti", 0.1779, 0.5887, 0.6076], ["O", 0.6431, 0.5558, 0.7831], ["O", 0.5455, 0.4972, 0.8585], ["O", 0.7091, 0.4876, 0.6348], ["O", 0.9833, 0.751, 0.752], ["Sc", 0.9663, 0.7271, 0.6847], ["Sc", 0.6358, 0.6431, 0.5165], ["O", 0.0471, 0.0117, 0.4788], ["O", 0.7173, 0.2704, 0.4845], ["Sc", 0.3692, 0.8525, 0.5096], ["O", 0.7339, 0.0448, 0.9498], ["O", 0.2631, 0.7931, 0.7226], ["O", 0.1015, 0.5957, 0.8667], ["O", 0.2445, 0.5084, 0.5561], ["Sc", 0.821, 0.1287, 0.5803], ["O", 0.8895, 0.7118, 0.6262], ["O", 0.1243, 0.6276, 0.6661], ["O", 0.2955, 0.2155, 0.8014], ["Sc", 0.6014, 0.9083, 0.8061], ["Ti", 0.4836, 0.582, 0.8112], ["O", 0.702, 0.4407, 0.9567], ["O", 0.6492, 0.0832, 0.5561], ["O", 0.3215, 0.9997, 0.5413], ["Sc", 0.179, 0.6678, 0.9183], ["O", 0.473, 0.5708, 0.6671], ["Sc", 0.7818, 0.1452, 0.7959], ["O", 0.2462, 0.5401, 0.9533], ["Sc", 0.8339, 0.5505, 0.5921], ["Sc", 0.5456, 0.3601, 0.9075], ["O", 0.1996, 0.2268, 0.4795], ["Sc", 0.7309, 0.4616, 0.8376], ["Sc", 0.3369, 0.3571, 0.5798], ["O", 0.879, 0.8705, 0.4454], ["O", 0.9499, 0.0727, 0.8128], ["Ti", 0.9456, 0.631, 0.8582], ["O", 0.6807, 0.0516, 0.8386], ["O", 0.3715, 0.867, 0.4425], ["O", 0.0882, 0.6951, 0.5726], ["O", 0.5763, 0.9383, 0.7421], ["O", 0.8759, 0.8755, 0.9834], ["O", 0.7722, 0.8539, 0.7806], ["O", 0.396, 0.3799, 0.9811], ["Sc", 0.1231, 0.1156, 0.5225], ["O", 0.4463, 0.0748, 0.6054], ["O", 0.3828, 0.0998, 0.6999], ["Sc", 0.5018, 0.6639, 0.5963], ["O", 0.2304, 0.7292, 0.4822], ["O", 0.6832, 0.6913, 0.5816], ["O", 0.3688, 0.3753, 0.4489], ["O", 0.8412, 0.5229, 0.8865], ["O", 0.5467, 0.2235, 0.9527], ["O", 0.7626, 0.3065, 0.5691], ["Sc", 0.3291, 0.823, 0.8275], ["Sc", 0.9618, 0.8861, 0.8015], ["O", 0.7002, 0.7326, 0.471], ["O", 0.4419, 0.7759, 0.9655], ["Ti", 0.4925, 0.0915, 0.5462], ["O", 0.0777, 0.3178, 0.7968], ["O", 0.6309, 0.3583, 0.6962], ["O", 0.5007, 0.9978, 0.4874], ["O", 0.5697, 0.2058, 0.7814], ["O", 0.1722, 0.1355, 0.6584], ["O", 0.7812, 0.3373, 0.79], ["O", 0.286, 0.9853, 0.9563], ["O", 0.7573, 0.5082, 0.5312], ["O", 0.9626, 0.2975, 0.9588], ["O", 0.8843, 0.3731, 0.4463], ["O", 0.4738, 0.7318, 0.5376], ["Sc", 0.2539, 0.0429, 0.6015], ["O", 0.5255, 0.8029, 0.6426], ["Sc", 0.8826, 0.3667, 0.5179], ["O", 0.6789, 0.9841, 0.664], ["Sc", 0.0015, 0.8604, 0.6004], ["Sc", 0.0992, 0.4502, 0.6856], ["O", 0.6158, 0.6307, 0.9901], ["O", 0.3093, 0.9121, 0.6496], ["Sc", 0.2477, 0.3936, 0.776], ["O", 0.0978, 0.0704, 0.7378], ["O", 0.0393, 0.8934, 0.667], ["O", 0.2072, 0.2217, 0.5761]]}, "definitions": "The barrier for holes is the channel's valence edge less the insulator's, and that for electrons is the insulator's conduction edge less the channel's. By our own rule, the glass's valence edge passes over one filled level for every 20 anions, which in oxides usually puts it 0.2 to 0.7 eV under the highest, and with nitrogen can put it further. Its conduction edge passes over up to as many empty levels that are spread over fewer than ten atoms.", "run_times": ["r²SCAN and HSE06 on the channel's crystal in our DFT code (8 atoms): 26 s on 16 vCPUs (Intel Xeon).", "melt, quench and vibrations of the glass with PET-MAD, 6 runs (104 atoms): 1,713 to 5,032 s each on 4 vCPUs (AMD EPYC).", "r²SCAN relaxation of the glass in our DFT code, 6 runs (104 atoms): 136 to 363 s each on 16 vCPUs (AMD EPYC).", "levels of the glass in our DFT code, once with HSE06 and twice with dielectric-dependent PBE0, 6 runs (104 atoms): 237 to 515 s each on 16 vCPUs (AMD EPYC, Intel Xeon).", "melt and quench of the insulator on the channel with PET-MAD, 10 runs (221 atoms): 498 to 1,504 s each on 16 vCPUs (AMD EPYC, Intel Xeon).", "r²SCAN relaxation of the stack in our DFT code, 10 runs (221 atoms): 108 to 782 s each on 16 vCPUs (AMD EPYC, Intel Xeon)."]}